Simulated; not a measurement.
{"formula": "Cs4(O2)6Cl", "space_group": "Im-3", "property": "relaxed structure and formation energy", "method": {"name": "r²SCAN", "program": "dft", "known_error": "On oxides and halides in our tests, it missed measured formation enthalpies by 0.07 eV per atom and volumes by 1% on average. Its competing phases and elements may have used any of our builds. Put on one zero, their energies agreed within 0.13 meV per atom in nine of ten, but about one magnetic run in fifty ended in another state."}, "notes": ["A learned potential took the relaxation's first steps, and DFT finished it. No distortion of lower symmetry was looked for, except any that an order of spins or orbitals brings, so the crystal may be unstable against one.", "The hull is built from a list of measured and predicted phases of these elements, in the same method. Most of those were relaxed by a learned potential and then loosely by DFT, which in a few left the potential's cell as it was.", "The formation energy is relative to bcc Cs, Cl₂ molecules and O₂ molecules.", "Our list of phases has no other structure of this formula, so none was compared.", "r²SCAN can choose the wrong magnetic order, or give one to a crystal that really has none."], "caution": "Some of these results are doubtful; see the notes after them.", "values": {"formation_energy_eV_per_atom": -0.733, "energy_above_hull_meV_per_atom": 56, "cohesive_energy_eV_per_atom": 2.98, "band_gap_eV": 0.6, "gap_is_direct": true, "least_direct_gap_eV": 0.6, "density_g_per_cm3": 3.29, "volume_Å3_per_atom": 22.54, "magnetic_order": "ferromagnetic", "kind_of_order_is_decided_in_this_method": false, "net_moment_μB_per_formula_unit": 3.0, "dimensions_of_bonding": 3, "is_polar": false, "nearest_neighbours_Å": {"O–O": 1.26, "Cs–O": 3.1, "Cs–Cl": 3.96}, "neighbours": {"Cs": "6 O at 3.10 Å and 2 Cl at 3.96 Å [CsO₆Cl₂ cube; 6 more O at 3.92 Å]", "Cl": "8 Cs at 3.96 Å", "O": "1 O at 1.26 Å and 2 Cs at 3.10 Å"}, "lowest_mixture_of_other_formulas": [{"formula": "Cs(O2)4", "space_group": "Immm", "share_of_atoms": 0.529, "formation_energy_eV_per_atom": -0.352, "structure_is_by_analogy": true}, {"formula": "CsO2", "space_group": "C2/c", "share_of_atoms": 0.353, "formation_energy_eV_per_atom": -0.957, "structure_is_from": "our own calculations"}, {"formula": "CsCl", "space_group": "Pm-3m", "share_of_atoms": 0.118, "formation_energy_eV_per_atom": -2.248, "structure_is_from": "the Materials Project"}], "energy_above_that_mixture_meV_per_atom": 56}, "structure": {"cell": {"a": 9.151}, "sites": [["Cs", "8c", 0.25, 0.25, 0.25], ["Cl", "2a", 0, 0, 0], ["O", "24g", 0, 0.1113, 0.4311]], "relaxed_in": "r²SCAN", "before_relaxation": {"source": "a calculated one from the Alexandria database", "space_group": "Im-3", "cell": {"a": 9.307}, "sites": [["Cs", "8c", 0.25, 0.25, 0.25], ["Cl", "2a", 0, 0, 0], ["O", "24g", 0, 0.1112, 0.431]]}}, "notes_on_the_results": {"notes": ["The relaxed crystal is itself among the listed phases, one from Alexandria.", "The magnetic order is undecided, since the lowest states are too close to rank with confidence.", "The band gap is direct, at H. Both edges of the gap belong to the minority spin.", "Where a spin is spread over several atoms, as here, the gap in r²SCAN was typically about half of HSE06's in our tests."]}, "run_times": {"relaxation_and_ground_state": ["The learned potential PET-MAD, first guess at the structure, which DFT may not use (17 atoms): 14 s on 4 vCPUs (Intel Xeon).", "r²SCAN single point, 5 runs (17 atoms): from 6 s (4×4×4 k-mesh, light settings) to 42 s (4×4×4 k-mesh, spin-polarised, light settings) on 4 vCPUs (Intel Xeon), summing to 89 s.", "r²SCAN single point, 6 runs (spin-polarised, light settings): from 6 s to 32 s (both of those: 34 atoms, 32 k-points) on 16 vCPUs, summing to 1.9 min.", "r²SCAN relaxation, 5 runs (spin-polarised): from 9 s (17 atoms, 5×5×5 k-mesh, 2 steps) to 20 s (34 atoms, 54 k-points, 2 steps) on 16 vCPUs (Intel Xeon), summing to 76 s.", "r²SCAN single point with band energies, 3 runs (17 atoms, 108 k-points, spin-polarised): from 6 s (bands at 14 k-points) to 18 s (bands at 55 k-points) on 16 vCPUs, summing to 36 s.", "Together these used 67 vCPU-minutes."]}}